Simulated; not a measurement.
{"material": "amorphous SiO₂/largely crystalline HfO₂ with an oxide layer of 75% Nb and 25% Th", "family": "dipole layers between amorphous silica and largely crystalline hafnia", "design": {"dopant": "Nb", "codopant": "Th", "share": 25}, "added_cations_1e14_per_cm2": {"Nb": 5.44, "Th": 1.81}, "method": "Learned potentials made this structure. NEP89 quenched the two films, and PET-MAD relaxed them, and then, with every mass set to 25 u, melted the middle of the stack at 5000 K, held it at 3200 K for 4.5 ps, cooled it to 1400 K in 9 ps and then to 100 K, and relaxed it. r²SCAN at 500 eV (PAW, Γ point, dipole correction) then relaxed it for up to 12 steps, towards 0.12 eV/Å. Atoms tagged 0 stayed where the potentials put them, and those tagged 2 moved as one body. The undoped stacks' and crystalline oxides' values were calculated beforehand in the DFT code, with the same PAW files. A threshold shift is the vacuum step of a blank, which is the same stack with a layer of HfO₂, less this stack's.", "check_against_measurements": "This method missed its check: for six elements, differences between mean shifts were 0.32 V off, where 0.25 was allowed and predicting no change gives 0.44. That supports a large change's direction, and not its size. The other quantities are unchecked. No measured shift was compared for Nb. No measured shift was compared for Th.", "limits": "There is no silicon channel, gate metal or fixed charge, and the layer was put at the interface by hand. The potentials have no explicit long-range electrostatics. PET-MAD's energies favour large dipoles more than r²SCAN's do, so it probably exaggerates differences between layers. The slab's free faces can set its gap. The melt's height is fixed by an assumed volume for each oxide, which the added thickness mostly repeats.", "note": "This is one small glass. Its step scatters from glass to glass by 0.6 to 1.2 V, depending on the layer, so only the mean of many is a prediction. A state's shares are as the DFT code divides it among the atoms, and another division would give other shares.", "zero_of_the_shifts": "The blank only adds HfO₂ to HfO₂, which should shift nothing, yet its vacuum step lies 0.26 ± 0.05 V from that of the stack with no layer, for an unknown cause. So the zero of these shifts is unsure by about that much, and those from the blank were mostly more negative than the measured ones. This layer's mean shift is negative from the blank and positive from the stack with no layer, so the calculation doesn't show which way it moves a threshold.", "threshold_shift_of_all_cells_V": {"mean": -0.131, "standard_error": 0.058, "cells": 126, "mean_from_the_stack_with_no_layer": 0.15}, "r2SCAN": {"vacuum_step_hafnia_less_silica_eV": -0.381, "slab_gap_eV": 3.232, "highest_filled_state_shares": {"O": 0.93, "Si": 0.0, "Hf": 0.03, "Nb": 0.01, "Th": 0.03}, "lowest_empty_state_shares": {"O": 0.31, "Si": 0.01, "Hf": 0.01, "Nb": 0.66, "Th": 0.0}, "threshold_shift_V": -1.227, "largest_force_left_eV_per_angstrom": 0.118, "dopants": {"Nb": {"effective_coordination_number": 4.31, "oxygen_bond_angstrom": 1.894, "share_of_its_oxygens_on_Si": 0.32, "share_of_its_oxygens_on_Hf": 0.32}, "Th": {"effective_coordination_number": 5.57, "oxygen_bond_angstrom": 2.335, "share_of_its_oxygens_on_Si": 0.08, "share_of_its_oxygens_on_Hf": 0.58}}, "Si_O_Si_bridges": 44, "oxygens_on_one_Si": 8, "O_O_bonds": 0}, "structure_from_the_learned_potentials": {"cell_angstrom": [10.5, 10.5, 30.0], "elements": "O O O Si O Si O Si O O O Si Si O Si O Si O O Si O O O Si Si O O O Si Si O Si O Si O Si O Si O Si O O Si O Si O O O O Si O O O O O O O O O O Si O Si O Si O O O O O Si O Hf Hf O Hf O O O O O O Hf O Hf Hf O Hf O Hf O O O O O Hf Hf Hf O O Hf O Hf O O O O Hf Hf O O O Hf O O O Hf O O Hf O O O Hf O O O O O O Hf O Hf O O O Hf O O Hf O O Hf O Nb O O O O O Nb O O O O O Nb O Th O O O O Th O Nb Nb Nb O O O", "tags": "111010011010001111101001000000111001010101100100101101010011110010001110222112122122121111221112111212121121212122121122212221212111212212121221111111111111111111111111111", "positions_angstrom": [[2.836, 5.71, 10.101], [2.787, 0.122, 12.304], [4.496, 0.511, 9.988], [3.048, 6.274, 8.618], [5.886, 6.127, 10.136], [3.704, 4.766, 6.152], [3.866, 1.414, 7.663], [3.58, 10.119, 10.963], [6.321, 4.523, 17.079], [5.513, 8.206, 5.538], [6.799, 5.02, 12.325], [8.765, 9.824, 6.47], [5.03, 0.634, 8.48], [2.208, 0.648, 5.714], [10.129, 8.372, 14.125], [4.762, 9.254, 11.767], [5.653, 7.326, 9.118], [7.668, 9.714, 11.542], [8.502, 1.614, 10.017], [8.962, 6.721, 6.662], [4.848, 5.947, 13.852], [8.94, 5.704, 7.941], [10.147, 10.12, 5.626], [3.254, 5.972, 13.699], [7.987, 1.631, 8.457], [7.657, 6.452, 5.691], [0.04, 3.918, 9.098], [5.44, 9.821, 7.588], [5.764, 9.775, 5.981], [8.961, 4.293, 8.738], [9.052, 8.736, 15.243], [6.335, 8.792, 11.479], [0.9, 1.335, 9.503], [3.611, 1.467, 6.062], [2.461, 5.691, 5.549], [6.348, 6.202, 13.35], [8.666, 0.412, 7.66], [9.026, 1.951, 11.529], [1.766, 6.825, 7.796], [0.97, 10.203, 9.33], [6.324, 6.992, 7.735], [7.775, 4.339, 9.957], [3.32, 4.436, 10.99], [6.371, 1.542, 8.53], [6.106, 6.777, 6.13], [9.695, 0.608, 12.154], [8.414, 3.063, 7.808], [5.112, 5.533, 5.726], [2.337, 9.597, 10.036], [1.471, 6.856, 6.187], [6.319, 8.565, 9.873], [10.154, 9.546, 10.1], [4.819, 0.511, 5.386], [2.95, 4.927, 12.494], [8.879, 8.308, 7.066], [4.908, 3.963, 10.817], [3.632, 4.993, 7.773], [3.628, 3.132, 5.74], [2.916, 7.563, 13.417], [10.302, 2.944, 11.411], [9.314, 9.677, 11.519], [6.546, 7.603, 12.55], [1.202, 9.896, 6.132], [1.726, 8.403, 5.653], [6.39, 4.752, 10.775], [1.096, 9.805, 7.737], [4.09, 7.516, 8.816], [7.354, 10.024, 5.654], [7.854, 2.434, 12.537], [2.311, 3.243, 10.536], [0.794, 2.854, 10.12], [10.402, 6.494, 5.92], [4.221, 9.434, 24.18], [9.478, 9.429, 24.192], [5.368, 0.681, 24.614], [3.282, 9.399, 20.49], [1.515, 2.439, 19.219], [0.442, 2.429, 22.796], [1.984, 9.24, 18.921], [5.694, 5.933, 22.795], [5.364, 4.184, 24.609], [4.429, 7.634, 20.761], [4.217, 5.93, 24.18], [8.224, 2.429, 22.609], [5.839, 0.688, 19.322], [1.559, 0.681, 23.078], [9.654, 4.173, 20.85], [0.642, 7.657, 19.194], [9.382, 3.23, 18.551], [8.542, 5.98, 20.519], [0.445, 9.431, 22.797], [8.219, 5.932, 22.609], [1.853, 0.539, 20.813], [9.986, 5.986, 19.066], [4.389, 4.112, 20.574], [1.554, 7.68, 23.074], [5.889, 4.183, 19.157], [3.132, 2.37, 20.465], [4.653, 5.999, 18.823], [2.928, 0.686, 24.553], [0.905, 0.476, 18.725], [0.121, 7.675, 24.607], [3.363, 5.903, 20.562], [5.364, 7.681, 24.611], [10.013, 1.107, 17.013], [7.187, 0.686, 20.984], [8.182, 0.681, 24.571], [5.895, 7.718, 19.239], [4.219, 2.43, 24.182], [4.367, 0.7, 20.764], [2.967, 5.927, 22.591], [9.674, 7.819, 20.687], [1.555, 4.179, 23.075], [2.973, 9.442, 22.592], [1.229, 6.788, 16.906], [5.699, 9.434, 22.801], [8.477, 2.508, 20.466], [5.419, 2.433, 14.601], [2.924, 4.182, 24.548], [9.476, 2.426, 24.192], [0.439, 5.928, 22.792], [7.113, 7.68, 20.889], [8.179, 7.682, 24.566], [6.809, 4.182, 23.091], [0.121, 4.178, 24.61], [4.495, 2.301, 18.8], [2.972, 2.429, 22.592], [7.087, 4.267, 20.903], [2.925, 7.683, 24.543], [2.094, 5.888, 18.987], [8.659, 9.575, 20.473], [6.877, 7.781, 17.183], [9.473, 5.927, 24.191], [9.657, 0.845, 20.121], [8.178, 4.18, 24.565], [8.228, 9.439, 22.61], [0.596, 4.277, 19.347], [0.125, 0.678, 24.612], [1.843, 7.628, 20.917], [6.814, 0.682, 23.095], [4.758, 9.399, 19.013], [5.698, 2.431, 22.802], [6.809, 7.682, 23.092], [10.472, 3.813, 15.028], [2.723, 9.421, 13.798], [7.292, 9.565, 19.014], [1.9, 4.238, 20.98], [8.125, 2.889, 15.769], [9.935, 9.281, 18.555], [6.016, 0.646, 17.213], [7.168, 2.103, 14.332], [9.113, 5.582, 16.542], [9.766, 8.525, 12.547], [2.285, 0.879, 17.297], [4.21, 7.0, 16.431], [10.489, 6.792, 14.258], [0.407, 5.566, 15.638], [3.7, 10.228, 15.016], [8.027, 9.897, 16.791], [7.002, 2.438, 19.108], [7.413, 0.373, 14.735], [7.232, 5.921, 18.944], [3.67, 4.071, 16.896], [4.052, 1.773, 16.534], [2.396, 5.494, 15.004], [9.802, 2.944, 16.716], [3.127, 5.832, 17.121], [7.294, 5.992, 16.618], [0.81, 4.17, 17.238], [0.95, 9.339, 14.391], [7.208, 6.159, 14.708]]}, "structure_after_r2SCAN": {"cell_angstrom": [10.5, 10.5, 30.0], "elements": "O O O Si O Si O Si O O O Si Si O Si O Si O O Si O O O Si Si O O O Si Si O Si O Si O Si O Si O Si O O Si O Si O O O O Si O O O O O O O O O O Si O Si O Si O O O O O Si O Hf Hf O Hf O O O O O O Hf O Hf Hf O Hf O Hf O O O O O Hf Hf Hf O O Hf O Hf O O O O Hf Hf O O O Hf O O O Hf O O Hf O O O Hf O O O O O O Hf O Hf O O O Hf O O Hf O O Hf O Nb O O O O O Nb O O O O O Nb O Th O O O O Th O Nb Nb Nb O O O", "tags": "111010011010001111101001000000111001010101100100101101010011110010001110222112122122121111221112111212121121212122121122212221212111212212121221111111111111111111111111111", "positions_angstrom": [[2.856, 5.682, 10.09], [2.877, 0.088, 12.317], [4.536, 0.511, 9.995], [3.048, 6.274, 8.618], [5.875, 6.104, 10.126], [3.704, 4.766, 6.152], [3.866, 1.414, 7.663], [3.62, 10.115, 10.957], [6.68, 4.41, 16.945], [5.513, 8.206, 5.538], [6.938, 4.962, 12.227], [8.765, 9.824, 6.47], [5.03, 0.634, 8.48], [2.208, 0.648, 5.714], [10.415, 8.182, 14.04], [4.811, 9.224, 11.753], [5.653, 7.312, 9.121], [7.757, 9.597, 11.548], [8.528, 1.592, 10.002], [8.962, 6.721, 6.662], [5.06, 5.679, 13.827], [8.94, 5.704, 7.941], [10.147, 10.12, 5.626], [3.482, 5.806, 13.621], [7.987, 1.631, 8.457], [7.657, 6.452, 5.691], [0.04, 3.918, 9.098], [5.44, 9.821, 7.588], [5.764, 9.775, 5.981], [8.961, 4.293, 8.738], [9.382, 8.507, 15.209], [6.391, 8.726, 11.482], [0.898, 1.315, 9.445], [3.611, 1.467, 6.062], [2.461, 5.691, 5.549], [6.515, 6.092, 13.309], [8.666, 0.412, 7.66], [9.126, 1.886, 11.494], [1.766, 6.825, 7.796], [0.996, 10.186, 9.325], [6.324, 6.992, 7.735], [7.787, 4.326, 9.909], [3.381, 4.367, 10.901], [6.371, 1.542, 8.53], [6.106, 6.777, 6.13], [9.776, 0.535, 12.109], [8.414, 3.063, 7.808], [5.112, 5.533, 5.726], [2.379, 9.61, 10.019], [1.471, 6.856, 6.187], [6.339, 8.543, 9.868], [10.206, 9.486, 10.076], [4.819, 0.511, 5.386], [3.085, 4.782, 12.428], [8.879, 8.308, 7.066], [4.965, 3.898, 10.703], [3.632, 4.993, 7.773], [3.628, 3.132, 5.74], [3.198, 7.386, 13.301], [10.395, 2.882, 11.385], [9.401, 9.585, 11.519], [6.55, 7.524, 12.533], [1.202, 9.896, 6.132], [1.726, 8.403, 5.653], [6.416, 4.719, 10.719], [1.096, 9.805, 7.737], [4.09, 7.516, 8.816], [7.354, 10.024, 5.654], [7.99, 2.402, 12.513], [2.371, 3.193, 10.411], [0.833, 2.832, 10.063], [10.402, 6.494, 5.92], [4.732, 9.344, 24.04], [9.988, 9.339, 24.052], [5.878, 0.591, 24.474], [3.726, 9.301, 20.352], [1.936, 2.337, 19.099], [0.952, 2.339, 22.656], [2.406, 9.141, 18.796], [6.204, 5.843, 22.655], [5.874, 4.093, 24.469], [4.896, 7.544, 20.635], [4.728, 5.84, 24.04], [8.734, 2.339, 22.469], [6.268, 0.59, 19.211], [2.07, 0.591, 22.938], [10.109, 4.07, 20.714], [1.064, 7.558, 19.066], [9.779, 3.113, 18.436], [8.989, 5.877, 20.374], [0.955, 9.34, 22.657], [8.73, 5.842, 22.468], [2.317, 0.446, 20.675], [10.408, 5.887, 18.929], [4.841, 4.011, 20.43], [2.064, 7.589, 22.934], [6.319, 4.095, 19.034], [3.568, 2.275, 20.326], [5.076, 5.908, 18.692], [3.438, 0.595, 24.413], [1.306, 0.362, 18.611], [0.632, 7.585, 24.467], [3.804, 5.815, 20.408], [5.874, 7.591, 24.471], [10.353, 0.968, 16.895], [7.648, 0.588, 20.843], [8.692, 0.591, 24.431], [6.322, 7.628, 19.124], [4.729, 2.34, 24.042], [4.822, 0.607, 20.646], [3.477, 5.837, 22.451], [10.146, 7.712, 20.575], [2.066, 4.089, 22.935], [3.483, 9.352, 22.452], [1.545, 6.663, 16.765], [6.21, 9.344, 22.66], [8.914, 2.409, 20.326], [5.667, 2.247, 14.518], [3.435, 4.092, 24.408], [9.986, 2.336, 24.052], [0.949, 5.838, 22.652], [7.597, 7.596, 20.741], [8.689, 7.591, 24.425], [7.32, 4.091, 22.951], [0.631, 4.088, 24.47], [4.882, 2.167, 18.658], [3.482, 2.338, 22.451], [7.553, 4.187, 20.754], [3.435, 7.593, 24.403], [2.504, 5.785, 18.841], [9.108, 9.461, 20.332], [7.203, 7.688, 17.062], [9.984, 5.837, 24.051], [10.096, 0.751, 19.998], [8.688, 4.09, 24.425], [8.738, 9.348, 22.47], [1.026, 4.17, 19.214], [0.636, 0.588, 24.472], [2.322, 7.52, 20.769], [7.324, 0.592, 22.955], [5.178, 9.308, 18.875], [6.208, 2.341, 22.661], [7.319, 7.592, 22.952], [10.799, 3.645, 14.918], [3.022, 9.249, 13.717], [7.708, 9.467, 18.883], [2.364, 4.154, 20.829], [8.44, 2.668, 15.707], [10.348, 9.176, 18.462], [6.42, 0.541, 17.08], [7.424, 1.934, 14.293], [9.422, 5.419, 16.411], [9.916, 8.435, 12.512], [2.576, 0.781, 17.127], [4.536, 6.884, 16.304], [10.798, 6.607, 14.105], [0.706, 5.421, 15.538], [4.0, 10.015, 14.949], [8.356, 9.798, 16.655], [7.402, 2.343, 18.984], [7.704, 0.179, 14.542], [7.653, 5.83, 18.788], [4.03, 3.946, 16.794], [4.391, 1.649, 16.445], [2.677, 5.307, 14.934], [10.155, 2.796, 16.601], [3.465, 5.698, 16.978], [7.62, 5.897, 16.512], [1.17, 4.049, 17.102], [1.244, 9.139, 14.288], [7.46, 6.086, 14.6]]}, "run_times": ["melt and quench of 2 cells with the learned potential PET-MAD, 64 runs (171 atoms): 2,318 to 5,538 s each on 4 vCPUs (AMD EPYC, Intel Xeon).", "r²SCAN relaxation, 128 runs (171 atoms): 137 to 704 s each on 16 vCPUs (AMD EPYC, Intel Xeon).", "HSE06 single point, 4 runs (171 atoms): 494 to 1,164 s each on 16 vCPUs (AMD EPYC, Intel Xeon)."]}